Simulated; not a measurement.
{"conductor": "Mo (bcc)", "boundary": "Σ55 (9-52)[11-2] symmetric tilt boundary", "disorientation_deg": 38.6, "series": ["The resistance of grain boundaries in Mo (bcc): symmetric tilt about [11-2]", "The resistance of the Σ55 (9-52)[11-2] symmetric tilt boundary in cubic conductors"], "method": "Landauer transmission at zero bias between two semi-infinite perfect crystals, from plane-wave PAW DFT in our DFT code, in r²SCAN, PBEsol and LAK (the meta-GGA of Lebeda, Aschebrock and Kümmel), all on one structure. The junction's potential comes from a slab of 162 atoms, with about 15 Å or more of each crystal, k-points that span 38 Å or more, a Gaussian smearing of 0.1 eV and no search for lower electronic states. The program then solved that slab again with Fermi–Dirac occupations at 300 K, on k-points that it chose for an error of 1% in the resistance (122 inequivalent ones in r²SCAN, where the table of runs counts the first run's). Each crystal's potential comes from a bulk run of its own. The plane waves fade out smoothly around 450 eV in r²SCAN, 300 eV in PBEsol and 570 eV in LAK. The conductance per area, G, is averaged over the electrons' energies at 300 K, with the atoms at rest, and is summed over 602 inequivalent k-points in r²SCAN, which the program refined. With G₁ and G₂ the perfect crystals' ballistic conductances, the specific resistance is 1/G − (1/G₁ + 1/G₂)/2, a formula that takes the arriving electrons' directions to be randomised. 1 fΩ m² is 10⁻¹⁵ Ω m².", "structure_found_by": "The clean boundary is flat, ordered and at 0 K. 725 trials on interatomic potentials, ranked by the learned potential PET-MAD, proposed its forms. r²SCAN relaxed the best in a periodic bicrystal, whose boundaries are about 13 Å apart, and this is the lowest that ended soundly, or the simplest that ties with it. It was then set between two perfect crystals at r²SCAN's lattice, which were held at the offset of that bicrystal's grains, and r²SCAN relaxed the 19 Å between them again, in a slab with about 7 Å or more of each.", "tests": "On 15 ordered grain boundaries in 11 conductors, 25 Å of each crystal in the slab changed the resistance by at most 0.5%. Relaxing a region about 10 Å thicker around each of those boundaries changed its resistance by at most 2%. As a second code, SIESTA with TBtrans repeated 200 of our smaller ordered boundaries in PBEsol, on the same structures and by the same formula. Of those, 95 had a guest, and 183 were drawn at random. It gave no result on 2 more. Our DFT code's whole resistance differed from SIESTA's by a median 1.3%, and by at most 20%.", "lab_check": "This method missed its lab check. As a share of what measured polycrystals show for each boundary crossed, which is itself uncertain by up to twofold, the median resistance of clean coincidence boundaries was about 90% in Al, 20% in Cu and 20% in Ni. Against less certain measurements it was about 50% in Au and 80% in Mo. Aluminium's coherent twin resisted 9 times as much as in its one measurement, in each of two programs. Earlier studies by this method missed too, as real boundaries in bulk metals resisted more than the calculated ones.", "results": {"r²SCAN": {"specific_resistance_fOhm_m2": 0.995, "conductance_per_fOhm_m2": 0.5478, "perfect_crystal's_ballistic_conductance_per_fOhm_m2": 1.2, "percent_of_channels_reflected": 54.5, "program's_estimate_of_the_k_sum's_error_in_the_conductance_percent": 0.8}, "PBEsol": {"specific_resistance_fOhm_m2": 0.943, "conductance_per_fOhm_m2": 0.5727, "perfect_crystal's_ballistic_conductance_per_fOhm_m2": 1.24, "percent_of_channels_reflected": 54.0, "program's_estimate_of_the_k_sum's_error_in_the_conductance_percent": 0.8}, "LAK": {"specific_resistance_fOhm_m2": 1.06, "conductance_per_fOhm_m2": 0.5196, "perfect_crystal's_ballistic_conductance_per_fOhm_m2": 1.16, "percent_of_channels_reflected": 55.2, "program's_estimate_of_the_k_sum's_error_in_the_conductance_percent": 0.8}}, "range_across_methods_as_percent_of_their_mean": 11.9, "resistivity_that_one_such_boundary_across_a_line_every_10_nm_would_add_uOhm_cm": {"r²SCAN": 9.95, "PBEsol": 9.43, "LAK": 10.6}, "copper_calculated_likewise": {"boundary": "Σ5 (210)[001] symmetric tilt boundary", "specific_resistance_fOhm_m2": {"r²SCAN": 0.142, "PBEsol": 0.14, "LAK": 0.146}, "this_boundary's_over_that": {"r²SCAN": 7.0, "PBEsol": 6.7, "LAK": 7.3}}, "the_boundary": {"about": "In r²SCAN, for the clean boundary in the periodic bicrystal. A bond joins atoms within 3.8 Å. An atom is disturbed if its neighbours lie, as a root mean square, over a tenth of the shortest bond from their places in either grain.", "lattice_constants_A": [3.151, 3.151, 3.151], "energy_J_m2": 2.218, "excess_volume_A3_per_A2": 0.28, "repeat's_area_A2": 52.1, "the_boundary's_plane_is": "a glide plane", "disturbed_atoms_per_nm2": 30.7, "net_bonds_missing_per_nm2": 7.7, "shortest_distances_A": {"bicrystal": {"Mo–Mo": 2.4}, "bulk": {"Mo–Mo": 2.73}}}, "its_electrons": {"method": "r²SCAN", "percent_reflected_at_0.15_eV_below_the_Fermi_level_at_it_and_0.15_eV_above": [54, 55, 54], "least_and_most_Bader_charge_e": {"between_the_crystals": {"Mo": [-0.15, 0.09]}, "in_the_lower_crystal": {"Mo": 0.01}}}, "structure": {"repeat_in_the_plane_A": [[7.7178, 0.0, 0.0], [-1.2863, 6.7454, 0.0]], "lower_crystal": {"fills_the_heights_below_A": 3.447, "vectors_A": [[-1.2863, 6.7454, 0.0], [-7.7178, 0.0, 0.0], [2.5726, 0.8585, 0.3004]], "atoms_A": [["Mo", 3.537, 4.63, 6.301]]}, "atoms_between_A": [["Mo", 2.25, 3.646, 3.594], ["Mo", 4.828, 4.504, 3.893], ["Mo", -0.314, 5.364, 4.198], ["Mo", 2.26, 6.222, 4.501], ["Mo", 6.118, 0.333, 4.791], ["Mo", 0.975, 1.189, 5.095], ["Mo", 3.544, 2.052, 5.401], ["Mo", 6.122, 2.908, 5.699], ["Mo", 0.975, 3.764, 5.992], ["Mo", 3.546, 4.626, 6.301], ["Mo", 6.124, 5.484, 6.603], ["Mo", 0.971, 6.344, 6.906], ["Mo", 4.829, 0.456, 7.195], ["Mo", 7.397, 1.318, 7.502], ["Mo", 2.251, 2.172, 7.807], ["Mo", 4.822, 3.028, 8.107], ["Mo", -0.317, 3.89, 8.399], ["Mo", 2.244, 4.747, 8.684], ["Mo", 4.853, 5.608, 8.992], ["Mo", -0.315, 6.466, 9.354], ["Mo", 3.529, 0.595, 9.594], ["Mo", 6.097, 1.425, 9.867], ["Mo", 0.974, 2.283, 10.183], ["Mo", 3.523, 3.129, 10.541], ["Mo", 6.112, 4.045, 10.819], ["Mo", 1.031, 4.87, 11.069], ["Mo", 3.637, 5.696, 11.206], ["Mo", 6.102, 6.548, 11.868], ["Mo", 2.121, 0.752, 12.103], ["Mo", 4.633, 1.582, 12.304], ["Mo", -0.414, 2.438, 12.352], ["Mo", 2.801, 5.811, 13.453], ["Mo", 0.131, 4.954, 13.501], ["Mo", 5.336, 4.125, 13.702], ["Mo", 2.886, 3.176, 13.938], ["Mo", 0.421, 2.323, 14.599], ["Mo", 5.534, 1.497, 14.737], ["Mo", 2.897, 0.672, 14.986], ["Mo", -0.979, 6.502, 15.264], ["Mo", 4.19, 5.656, 15.622], ["Mo", 1.595, 4.798, 15.938], ["Mo", 6.745, 3.968, 16.211], ["Mo", 4.187, 3.093, 16.451], ["Mo", 1.638, 2.236, 16.814], ["Mo", 6.746, 1.374, 17.121], ["Mo", 4.185, 0.518, 17.406], ["Mo", 0.32, 6.401, 17.698], ["Mo", 5.467, 5.545, 17.998], ["Mo", 2.895, 4.691, 18.303], ["Mo", 0.327, 3.829, 18.61], ["Mo", 5.473, 2.971, 18.9], ["Mo", 2.908, 2.111, 19.202], ["Mo", 0.33, 1.253, 19.505], ["Mo", 5.477, 0.392, 19.813], ["Mo", 1.62, 6.281, 20.106], ["Mo", -0.958, 5.425, 20.404], ["Mo", 4.191, 4.562, 20.71], ["Mo", 1.616, 3.706, 21.015], ["Mo", 6.762, 2.849, 21.304], ["Mo", 4.188, 1.992, 21.607], ["Mo", 1.612, 1.132, 21.913], ["Mo", 6.752, 0.273, 22.211]], "upper_crystal": {"fills_the_heights_above_A": 22.358, "vectors_A": [[1.2863, -6.7454, 0.0], [7.7178, 0.0, 0.0], [-2.5726, -0.8585, 0.3004]], "atoms_A": [["Mo", 2.894, 2.116, 19.204]]}}, "run_times": ["r²SCAN relaxation between two leads, in our DFT code (108 atoms): 18 s on one H200.", "r²SCAN transmission in our DFT code (162 atoms): 484 s on one H200.", "PBEsol transmission in our DFT code (162 atoms): 325 s on one H200.", "LAK transmission in our DFT code (162 atoms): 927 s on one H200."]}